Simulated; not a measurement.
{"formula": "In4SnBi4", "space_group": "I4/m", "property": "optical response and colour of a metal", "method": {"name": "r²SCAN+rVV10", "program": "dft", "known_error": "In our tests on 21 metals, its reflectance near 633 nm missed the measured one by 4 percentage points in the median, but by 19 to 28 in copper, TiN and AuAl₂, and in an earlier test by 38 in VN."}, "notes": ["The spectrum is that of independent particles, without local fields or spin–orbit coupling. The free electrons' damping isn't calculated, but taken as 0.1 eV. The transitions between bands are smeared by 0.1 eV, and their lifetimes, which would smooth peaks and dips, are left out.", "A reflectance is a flat surface's at normal incidence, and the colour is that of its mirror reflection in daylight. They and ε are means over polarisations. The film is free-standing and has that mean ε, and the sunlight is AM1.5G. The sphere is far smaller than the wavelength, and a value for a range is a mean over photon energy.", "The lowest plasmon is taken as the first energy at which ε₁ rises through zero with an ε₂ under 2, or under 5 if that zero is sharp. The strongest peak of energy loss can lie far higher. Over 8 eV ε₁ often grazes zero, so the plasmon can be many eV wide, and another zero could have counted. Its energy hasn't been tested against measurement."], "caution": "The crystal's structure or ground state is in some doubt; see the notes after the results.", "structure": {"cell": {"a": 10.887, "c": 4.357}, "sites": [["In", "8h", 0.3313, 0.3488, 0], ["Sn", "2a", 0, 0, 0], ["Bi", "8h", 0.0408, 0.3237, 0]], "relaxed_in": "r²SCAN+rVV10", "starting_structure": "a calculated one from the Alexandria database"}, "values": {"unscreened_plasma_energy_of_free_electrons_eV": 6.25, "least_unscreened_plasma_energy_over_polarisations_eV": 6.14, "polarisation_of_plasmon_and_onset": "none, as they are those of the mean ε", "lowest_plasmon_eV": 12.73, "interband_onset_eV": null, "reflectance_percent": {"450 nm": 77, "550 nm": 80, "633 nm": 80, "650 nm": 80}, "permittivity_at_633_nm": {"ε1": -31, "ε2": 28}, "interband_ε2": {"0.5 eV": 171, "0.75 eV": 93, "1 eV": 74, "1.25 eV": 59, "1.5 eV": 45, "2 eV": 26, "3 eV": 12, "5 eV": 2.7}, "plasmonic_quality_−ε1/ε2_at_633_nm": 1.1, "colour_CIELAB": {"L*": 92, "a*": -1, "b*": 2, "C*": 2}, "sunlight_absorbed_by_an_opaque_piece_percent": 19, "daylight_through_a_10_nm_film_percent": 13, "width_of_hyperbolic_range_eV": 0.0, "absorption_of_a_small_sphere_in_water_um2_per_um3": {"400 to 700 nm": 7.6, "700 to 1350 nm": 1.9}, "mean_interband_ε2_from_800_to_2500_nm": 80}, "ground_state": {"method": "r²SCAN+rVV10", "program": "dft", "energy_above_hull_meV_per_atom": 131, "magnetic_order": "none"}, "notes_on_the_results": {"notes": ["The free electrons' plasma energy is 6.25 eV (6.1 across c and 6.5 along c). With the transitions between bands, the lowest plasmon lies at 12.73 eV, where the mean ε₁ rises through zero and ε₂, with the free electrons' part, is 0.43.", "The mean ε₂ of the transitions between bands is already over 1 at 0.3 eV, the lowest energy that is looked at, so no onset is given. A clear window, in which it stays under 1 just above the plasmon, is looked for only where the plasmon lies under 5 eV.", "At 633 nm, depending on the polarisation, it reflects 82% across c and 77% along c, a contrast of 5 points.", "The absorption of a small sphere of it in water has no strong, clear peak between 0.5 and 5 eV, but rises to 74 μm² per μm³ by 5 eV. The sphere's plasmon needs ε₁ near −3.5 and a small ε₂.", "The remaining notes are on the crystal's structure and ground state.", "Started from a learned potential's guess instead, DFT relaxes the crystal into another form, with space group I4/m and 29.19 Å³ per atom, which is 8 meV per atom lower, and which the energy above the hull doesn't count."]}, "run_times": {"this_property": ["r²SCAN+rVV10 single point with independent-particle optics (9 atoms, 320 k-points, 71 empty bands): 16 min on 16 vCPUs (AMD EPYC)."]}}